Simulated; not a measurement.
{"formula": "AuAlTe", "space_group": "C2/m", "property": "orbital make-up of the electronic states", "method": {"name": "r²SCAN+rVV10, with Löwdin's projections of the states", "program": "our DFT code", "known_error": "In our tests on 61 crystals, our DFT code and VASP agreed within 0.05 eV on a centre and 1 point on a share nine times in ten, but another choice of orbitals often changes a share by 10 to 60% of itself, and typically moves a centre by 0.1 eV, or by 0.3 for an early metal's d and 0.7 for a metal's p."}, "notes": ["Our DFT code projects the states on free atoms' orbitals, made orthogonal by Löwdin's method, and our own script averages over energy, so counts and shares are approximate.", "A shell's centre is the mean energy of the middle 80% of its filled states, over all its element's atoms, and its marks are the means around their 10% and 90% points. Its count includes its share of the bonds, so a formally empty shell has one too.", "Energies are from the Fermi level, and states are counted down to −12 eV, or −17 for Al 3p, Te 5s and Te 5p. A shell may have gaps between its marks, so its centre is a mean and needn't be a level. Weight in a distant band can pull a mark far out, and the centre too.", "Densities of states are of both spins, and are converged to about 5%, except beside narrow peaks and in dips. Those at the Fermi level are averaged over about 0.1 eV, so beside a steep edge they take in its tail.", "The rest of the states lies in shells that aren't named, such as most elements' outer s, or in no orbital, as between the atoms. Most metals' empty p shells aren't projected on, so their neighbours' counts and shares take in part of that weight.", "These states are calculated without spin–orbit coupling, which would split Au 5d and Te 5p."], "values": {"filled_shells": {"Au 5d": {"electrons_per_atom": 9.6, "centre_eV": -5.75, "lower_mark_eV": -6.9, "upper_mark_eV": -4.3}, "Al 3p": {"electrons_per_atom": 2.1, "centre_eV": null, "lower_mark_eV": null, "upper_mark_eV": -1.9}, "Te 5s": {"electrons_per_atom": 1.8, "centre_eV": -11.93, "lower_mark_eV": -13.0, "upper_mark_eV": -6.1}, "Te 5p": {"electrons_per_atom": 4.4, "centre_eV": -3.59, "lower_mark_eV": -6.7, "upper_mark_eV": -1.6}}, "states_at_the_fermi_level_per_eV_per_atom": 0.084, "mean_states_per_eV_per_atom_in_ranges_from_the_fermi_level": {"−1.5 to 0 eV": 0.13, "−0.3 to 0 eV": 0.059, "0 to 0.3 eV": 0.15, "0 to 1.5 eV": 0.4}, "shares_at_the_fermi_level_percent": {"Te 5p": 31, "Al 3p": 26, "Au 5d": 4, "Te 5s": 2, "the rest": 37}, "states_at_the_fermi_level_per_eV_per_atom_of_its_element": {"Au 5d": 0.01, "Al 3p": 0.066, "Te 5s": 0.006, "Te 5p": 0.078}}, "structure": {"cell": {"a": 11.19, "b": 4.342, "c": 6.72, "beta": 116.63}, "sites": [["Au", "4i", 0.071, 0, 0.3308], ["Al", "4i", 0.3225, 0, 0.4783], ["Te", "4i", 0.3934, 0, 0.15]], "relaxed_in": "r²SCAN+rVV10", "starting_structure": "a calculated one from the Alexandria database"}, "ground_state": {"method": "r²SCAN+rVV10", "program": "our DFT code", "energy_above_hull_meV_per_atom": 59, "magnetic_order": "none"}, "notes_on_the_results": {"notes": ["Part of Al 3p lies far down, among the s bands, which pull its lower mark down to −10.7 eV, and can pull its centre too, which comes out at −5.05 eV, so neither is given as a value.", "Within 1.5 eV of the Fermi level the density of states, per eV and atom and averaged over about 0.1 eV, is highest (0.62) at +1.30 eV. Within 1.5 eV of the Fermi level it is lowest (0.056) at −0.15 eV."]}, "run_times": {"this_property": ["Our DFT code, r²SCAN+rVV10 single point with density of states (6 atoms, 486 k-points, 3,179-point k-mesh for the density of states): 27 s on 16 vCPUs (AMD EPYC)."]}}